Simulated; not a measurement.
{"formula": "C12H12Ag2N8Zn", "space_group": "P-42_1c", "property": "relaxed structure and formation energy", "method": {"name": "r²SCAN+rVV10", "program": "dft", "known_error": "On molecular and organic crystals with hydrogen in our tests, none with a Hubbard U, it put 14 formation energies 0.1 eV per atom below their measured enthalpies, and made volumes 5% too small, on average. Its competing phases and elements may have used any of our builds. Put on one zero, their energies agreed within 0.13 meV per atom in nine of ten, but about one magnetic run in fifty ended in another state."}, "notes": ["The hull is built from a list of measured and predicted phases of these elements, in the same method. Most of those were relaxed by a learned potential and then loosely by DFT, which in a few left the potential's cell as it was.", "In our tests the cohesive energies of 22 transition metals missed by 0.4 eV per atom on average, and a compound carries its elements' errors in proportion.", "The formation energy leaves out zero-point energy, which matters with so much hydrogen.", "An organic compound can lie far above the hull and still keep, since its bonds change only over high barriers.", "The groups are judged by their atoms' distances, and leave out bonds to metals.", "A label such as C1 counts that element's sites, in the structure's order.", "Our list of phases has no other structure of this formula, so none was compared.", "The gap in r²SCAN+rVV10 is typically 20 to 30% too narrow, by our tests."], "caution": "Some of these results are doubtful; see the notes after them.", "values": {"formation_energy_eV_per_atom": -0.019, "energy_above_hull_meV_per_atom": 181, "cohesive_energy_eV_per_atom": 4.79, "band_gap_eV": 3.95, "gap_is_direct": false, "least_direct_gap_eV": 3.96, "density_g_per_cm3": 2.4, "volume_Å3_per_atom": 10.85, "magnetic_order": "none", "covalent_groups_of_non_metals_per_formula_unit": {"C3H3N2": 4}, "dimensions_of_bonding": 3, "is_polar": false, "nearest_neighbours_Å": {"C–H": 1.08, "C–N": 1.34, "Zn–N": 1.97, "Ag–N": 2.07}, "neighbours": {"Ag": "2 N at 2.07 Å (174° apart) and 2 Ag at 2.98 Å", "Zn": "4 N at 1.97 Å [ZnN₄ tetrahedron]", "C1": "1 H at 1.08 Å and 2 N at 1.34 Å (N–C–N 112°)", "C2 and C3": "1 H at 1.08 Å, 1 C at 1.37 Å and 1 N at 1.37 to 1.38 Å (C–C–N 108°)", "N1": "2 C at 1.34 and 1.37 Å (106° apart) and 1 Zn at 1.97 Å", "N2": "2 C at 1.34 and 1.38 Å (106° apart) and 1 Ag at 2.07 Å", "H1, H2 and H3": "1 C at 1.08 Å"}, "lowest_mixture_of_other_formulas": [{"formula": "C3H6N6", "space_group": "P2_1/c", "share_of_atoms": 0.357, "formation_energy_eV_per_atom": -0.23}, {"formula": "C", "share_of_atoms": 0.271}, {"formula": "Zn(NH2)2", "space_group": "I4_1/acd", "share_of_atoms": 0.2, "formation_energy_eV_per_atom": -0.384, "structure_is_from": "the Materials Project"}, {"formula": "NH3", "space_group": "P2_13", "share_of_atoms": 0.114, "formation_energy_eV_per_atom": -0.365, "structure_is_from": "the Materials Project"}, {"formula": "Ag", "share_of_atoms": 0.057}], "energy_above_that_mixture_meV_per_atom": 181}, "structure": {"cell": {"a": 11.285, "c": 5.966}, "sites": [["Ag", "4d", 0, 0.5, 0.1448], ["Zn", "2a", 0, 0, 0], ["C", "8e", 0.0163, 0.245, 0.8123], ["C", "8e", 0.1258, 0.8533, 0.656], ["C", "8e", 0.1218, 0.7427, 0.5613], ["N", "8e", -0.0381, 0.1397, 0.8149], ["N", "8e", 0.0311, 0.6807, 0.6614], ["H", "8e", 0.0724, 0.183, 0.3795], ["H", "8e", 0.091, 0.267, 0.9178], ["H", "8e", 0.1757, 0.7045, 0.4308]], "relaxed_in": "r²SCAN+rVV10", "before_relaxation": {"source": "a measured one from the Crystallography Open Database", "space_group": "P-42_1c", "cell": {"a": 11.367, "c": 6.272}, "sites": [["Ag", "4d", 0, 0.5, 0.1687], ["Zn", "2a", 0, 0, 0], ["C", "8e", 0.043, 0.2669, 0.7979], ["C", "8e", 0.0942, 0.8653, 0.7007], ["C", "8e", 0.1219, 0.7584, 0.6047], ["N", "8e", 0.0078, 0.1503, 0.8201], ["N", "8e", 0.037, 0.6766, 0.6649], ["H", "8e", 0.0531, 0.1436, 0.315], ["H", "8e", 0.1199, 0.3071, 0.8718], ["H", "8e", 0.1968, 0.7417, 0.5008]]}}, "measured": ["Measured at 298 K: a = 11.367 Å and c = 6.272 Å (Lopresti et al., Dalton transactions, 2024; COD 7714867). The relaxed volume is 6.2% smaller. In the measured cell, the relaxed fractional coordinates put the farthest atom 0.66 Å from its measured place."], "notes_on_the_results": {"notes": ["DFT reaches this structure both by itself and after a learned potential has taken the relaxation's first steps. No distortion of lower symmetry was looked for, except any that an order of spins or orbitals brings, so the crystal may be unstable against one.", "The crystal's relaxation moved far from the starting structure.", "Its volume ends 6% smaller than in the measured structure from which it began.", "The formation energy is relative to fcc Ag, hcp Zn, graphite, N₂ molecules and H₂ molecules.", "No moments survive from a start with parallel spins.", "The band gap is indirect, from M to a point near k = (0.39, 0, 0). At their nearest, the two edges' k-points lie 0.29 Å⁻¹ apart. The least direct gap lies at M. Here k is in the reciprocal axes of the conventional cell."]}, "run_times": {"relaxation_and_ground_state": ["The learned potential PET-MAD, first guess at the structure, which DFT may not use (70 atoms): 35 s on 4 vCPUs (Intel Xeon).", "r²SCAN+rVV10 single point, 3 runs (70 atoms): from 20 s (12 k-points, spin-polarised) to 21 s (72 k-points) on 16 vCPUs (AMD EPYC), summing to 61 s.", "r²SCAN+rVV10 relaxation, 2 runs (70 atoms): 26 s (12 k-points, 8 steps) and 29 s (8 k-points, 10 steps) on 16 vCPUs (AMD EPYC).", "r²SCAN+rVV10 single point with band energies, 2 runs (70 atoms, 12 k-points): 24 s (bands at 25 k-points) and 37 s (bands at 35 k-points) on 16 vCPUs (AMD EPYC).", "Together these used 50 vCPU-minutes."]}}